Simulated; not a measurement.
{"material": "amorphous SiO₂/largely crystalline HfO₂ with an oxide layer of 50% Mg and 50% Po, at 10.9×10¹⁴ cations/cm²", "family": "thinner and thicker dipole layers between amorphous silica and largely crystalline hafnia", "design": {"dopant": "Mg", "codopant": "Po", "share": 50, "cations": 12}, "added_cations_1e14_per_cm2": {"Mg": 5.44, "Po": 5.44}, "method": "Learned potentials made this structure. NEP89 quenched the two films, and PET-MAD relaxed them, and then, with every mass set to 25 u, melted the middle of the stack at 5000 K, held it at 3200 K for 4.5 ps, cooled it to 1400 K in 9 ps and then to 100 K, and relaxed it. r²SCAN at 500 eV (PAW, Γ point, dipole correction) then relaxed it for up to 12 steps, towards 0.12 eV/Å. Atoms tagged 0 stayed where the potentials put them, and those tagged 2 moved as one body. The undoped stacks' and crystalline oxides' values were calculated beforehand in the DFT code, with the same PAW files. A threshold shift is the vacuum step of a blank, which is the same stack with a layer of HfO₂, less this stack's. The blank's layer has as many cations as this one. What HSE06 adds to the blank is taken from a blank with eight. No cell was tested for whether bonds still join the silica to the hafnia.", "check_against_measurements": "At this dose the method failed its check. With La, Al and Y, mean shifts from the blank were 0.37 V off, where predicting no shift gives 0.29, though the three came out in the measured order. From the stack with no layer, which wasn't the check's zero, they were 0.20 V off. The measured values were interpolated or scaled from other doses, and the other elements and quantities are unchecked at this one. Measured with Mg alone, in other stacks: −0.2 V (Ritzenthaler et al., ICICDT 2015) and −0.5 V (Sato et al., VLSI Symposium 2008), both at unknown doses. No measured shift was compared for Po.", "limits": "There is no silicon channel, gate metal or fixed charge, and the layer was put at the interface by hand. The potentials have no explicit long-range electrostatics. PET-MAD's energies favour large dipoles more than r²SCAN's do, so it probably exaggerates differences between layers. The slab's free faces can set its gap. The melt's height is fixed by an assumed volume for each oxide, which the added thickness mostly repeats.", "note": "This is one small glass. Its step scatters from glass to glass by 0.6 to 1.2 V, depending on the layer, so only the mean of many is a prediction. A state's shares are as the DFT code divides it among the atoms, and another division would give other shares.", "zero_of_the_shifts": "The blank only adds HfO₂ to HfO₂, which should shift nothing, yet its vacuum step lies 0.41 ± 0.05 V from that of the stack with no layer, for an unknown cause. So the zero of these shifts is unsure by about that much, and those from the blank were mostly more negative than the measured ones.", "threshold_shift_of_all_cells_V": {"mean": -0.661, "standard_error": 0.072, "cells": 127, "mean_from_the_stack_with_no_layer": -0.252}, "r2SCAN": {"vacuum_step_hafnia_less_silica_eV": -1.899, "slab_gap_eV": 3.395, "highest_filled_state_shares": {"Si": 0.01, "O": 0.91, "Hf": 0.03, "Po": 0.05, "Mg": 0.0}, "lowest_empty_state_shares": {"Si": 0.01, "O": 0.49, "Hf": 0.07, "Po": 0.41, "Mg": 0.01}, "threshold_shift_V": -0.662, "largest_force_left_eV_per_angstrom": 0.089, "dopants": {"Mg": {"effective_coordination_number": 4.26, "oxygen_bond_angstrom": 2.032, "share_of_its_oxygens_on_Si": 0.32, "share_of_its_oxygens_on_Hf": 0.68}, "Po": {"effective_coordination_number": 3.48, "oxygen_bond_angstrom": 2.068, "share_of_its_oxygens_on_Si": 0.24, "share_of_its_oxygens_on_Hf": 0.52}}, "Si_O_Si_bridges": 40, "oxygens_on_one_Si": 16, "O_O_bonds": 0}, "structure_from_the_learned_potentials": {"cell_angstrom": [10.5, 10.5, 30.0], "elements": "Si O O O O O Si Si Si O O Si O O O O Si O Si O O Si Si O O O Si O O Si O O Si Si O Si O Si O O Si Si Si O O O O O Si O O O O O O O O O Si O O O Si O Si O Si O O O Si O Hf Hf Hf O O O O O O O O O O O O Hf Hf Hf O O Hf Hf Hf O Hf Hf O Hf Hf O O O O O Hf O O O Hf Hf O Hf O O O Hf O Hf O O O O O O O O Hf O O O O O O Hf Hf Hf O Hf O O O O O O Po Po Mg O O O Mg O O O Mg Po Mg Po O O Mg O Po O Po O O O Mg O O O", "tags": "111000101110100101011000000101000111100011001001010100101011011010010101222211222112211111121122212121211122111121112212211112222212212122211122111111111111111111111111111111", "positions_angstrom": [[9.165, 5.146, 11.436], [8.981, 5.043, 9.841], [7.345, 8.49, 12.895], [1.648, 9.165, 5.639], [3.771, 7.743, 5.262], [7.476, 1.032, 5.902], [9.79, 0.141, 11.548], [8.667, 5.42, 8.316], [10.374, 7.226, 17.638], [10.034, 7.658, 13.794], [6.57, 3.968, 10.936], [5.131, 8.196, 6.048], [10.313, 6.267, 11.586], [7.151, 5.95, 8.196], [3.136, 3.356, 7.205], [7.238, 5.91, 14.786], [9.757, 3.975, 6.293], [7.918, 5.838, 12.235], [4.71, 3.02, 7.177], [0.23, 1.026, 12.522], [2.062, 4.268, 9.425], [0.182, 9.459, 6.255], [2.316, 7.725, 5.958], [6.136, 0.165, 7.925], [9.752, 8.157, 5.918], [8.655, 4.036, 7.482], [6.038, 0.501, 6.365], [3.476, 7.572, 9.922], [9.465, 2.635, 5.488], [2.666, 4.191, 10.944], [4.958, 1.707, 6.239], [1.26, 6.576, 5.539], [10.224, 6.617, 6.103], [3.094, 7.264, 11.463], [6.857, 1.458, 15.772], [5.502, 3.006, 10.249], [7.816, 6.1, 19.238], [5.891, 5.716, 7.207], [1.317, 1.88, 8.506], [0.708, 3.971, 7.01], [5.855, 0.153, 9.539], [4.345, 9.379, 13.102], [0.189, 0.71, 8.665], [9.818, 6.382, 7.675], [9.302, 6.458, 16.63], [0.458, 9.828, 7.831], [9.933, 0.17, 5.54], [6.259, 1.544, 10.446], [9.016, 1.282, 6.256], [0.972, 7.649, 16.558], [6.062, 6.858, 6.033], [9.756, 0.796, 10.081], [9.345, 1.273, 7.876], [4.539, 5.926, 8.098], [4.295, 7.901, 12.367], [2.402, 7.455, 7.568], [9.933, 9.03, 11.57], [9.585, 5.311, 5.365], [0.091, 7.724, 12.271], [4.069, 3.308, 10.964], [4.741, 8.423, 7.619], [1.435, 10.246, 9.953], [7.004, 9.728, 12.009], [5.104, 2.772, 8.721], [0.334, 9.961, 18.197], [5.697, 9.625, 5.542], [1.774, 3.389, 8.075], [5.593, 10.338, 12.619], [5.662, 4.224, 6.607], [1.704, 3.382, 11.912], [3.788, 7.325, 8.375], [6.72, 9.553, 10.381], [4.38, 4.498, 24.299], [7.88, 9.751, 24.317], [6.13, 1.834, 23.202], [7.88, 0.719, 22.924], [10.273, 0.373, 16.984], [5.877, 4.886, 21.124], [6.131, 8.457, 24.686], [4.381, 3.246, 22.714], [7.884, 8.5, 22.731], [1.747, 2.1, 18.141], [0.794, 4.793, 14.208], [6.128, 5.646, 24.731], [6.126, 0.4, 24.738], [2.614, 6.658, 21.097], [4.219, 2.513, 19.073], [3.209, 0.727, 18.997], [7.954, 1.167, 19.881], [8.706, 1.928, 16.787], [10.19, 2.178, 15.273], [4.38, 0.718, 22.917], [7.922, 4.698, 20.669], [4.538, 6.216, 20.54], [4.379, 9.753, 24.314], [0.879, 0.72, 22.917], [0.88, 4.5, 24.304], [2.78, 8.55, 15.962], [4.382, 8.498, 22.73], [0.743, 5.782, 20.595], [7.878, 4.498, 24.302], [8.101, 3.864, 16.791], [2.63, 0.403, 24.735], [4.368, 8.341, 17.185], [5.111, 10.285, 18.883], [6.048, 1.268, 21.105], [2.631, 7.088, 23.211], [9.626, 3.206, 24.677], [9.516, 1.651, 21.151], [3.74, 1.212, 16.606], [1.543, 1.225, 16.067], [0.5, 2.455, 19.967], [9.633, 8.459, 24.687], [5.377, 9.771, 20.809], [0.51, 6.285, 18.743], [4.841, 3.861, 15.714], [7.88, 5.974, 22.919], [9.629, 1.837, 23.206], [7.259, 8.179, 16.368], [9.631, 7.09, 23.212], [2.632, 5.647, 24.732], [3.331, 9.807, 20.515], [9.631, 6.948, 21.138], [4.248, 5.409, 18.818], [2.22, 1.554, 20.842], [2.631, 3.207, 24.669], [0.875, 3.246, 22.72], [9.631, 0.402, 24.738], [2.63, 1.836, 23.2], [7.879, 3.247, 22.717], [9.908, 4.249, 20.642], [9.63, 5.647, 24.732], [0.881, 5.971, 22.918], [2.197, 2.502, 14.546], [0.88, 8.497, 22.73], [0.408, 2.856, 13.44], [0.88, 9.753, 24.313], [6.13, 7.089, 23.21], [6.129, 3.205, 24.671], [3.027, 3.908, 18.268], [5.888, 7.66, 20.894], [7.236, 3.119, 19.79], [4.381, 5.972, 22.913], [2.63, 8.459, 24.684], [2.583, 6.846, 14.814], [4.386, 9.218, 14.699], [2.723, 0.809, 10.916], [5.943, 9.652, 16.876], [1.467, 10.092, 21.221], [1.701, 7.827, 12.028], [1.824, 10.071, 15.148], [3.016, 10.174, 12.587], [7.721, 2.408, 11.822], [0.366, 0.094, 19.674], [4.257, 0.0, 9.753], [2.245, 4.612, 16.574], [8.108, 7.708, 14.418], [2.832, 4.759, 14.676], [0.475, 6.542, 15.012], [5.039, 1.971, 15.065], [1.82, 4.161, 19.82], [3.102, 5.628, 11.574], [5.358, 3.048, 20.507], [8.199, 0.428, 12.108], [6.293, 5.033, 13.106], [9.471, 2.281, 18.636], [7.352, 5.704, 16.982], [6.743, 3.12, 13.471], [9.369, 3.66, 12.116], [7.696, 0.564, 17.974], [8.084, 7.926, 20.316], [7.398, 9.735, 20.279], [1.961, 9.858, 17.804], [9.888, 8.604, 18.371]]}, "structure_after_r2SCAN": {"cell_angstrom": [10.5, 10.5, 30.0], "elements": "Si O O O O O Si Si Si O O Si O O O O Si O Si O O Si Si O O O Si O O Si O O Si Si O Si O Si O O Si Si Si O O O O O Si O O O O O O O O O Si O O O Si O Si O Si O O O Si O Hf Hf Hf O O O O O O O O O O O O Hf Hf Hf O O Hf Hf Hf O Hf Hf O Hf Hf O O O O O Hf O O O Hf Hf O Hf O O O Hf O Hf O O O O O O O O Hf O O O O O O Hf Hf Hf O Hf O O O O O O Po Po Mg O O O Mg O O O Mg Po Mg Po O O Mg O Po O Po O O O Mg O O O", "tags": "111000101110100101011000000101000111100011001001010100101011011010010101222211222112211111121122212121211122111121112212211112222212212122211122111111111111111111111111111111", "positions_angstrom": [[9.32, 5.024, 11.38], [9.056, 4.996, 9.804], [7.468, 8.314, 12.796], [1.648, 9.165, 5.639], [3.771, 7.743, 5.262], [7.476, 1.032, 5.902], [9.931, -0.025, 11.488], [8.667, 5.42, 8.316], [10.572, 6.885, 17.481], [10.151, 7.486, 13.728], [6.704, 3.888, 10.837], [5.131, 8.196, 6.048], [10.509, 6.108, 11.534], [7.151, 5.95, 8.196], [3.136, 3.356, 7.205], [7.359, 5.675, 14.686], [9.757, 3.975, 6.293], [8.095, 5.71, 12.203], [4.71, 3.02, 7.177], [0.392, 0.835, 12.456], [2.133, 4.231, 9.431], [0.182, 9.459, 6.255], [2.316, 7.725, 5.958], [6.136, 0.165, 7.925], [9.752, 8.157, 5.918], [8.655, 4.036, 7.482], [6.038, 0.501, 6.365], [3.484, 7.538, 9.924], [9.465, 2.635, 5.488], [2.772, 4.101, 10.926], [4.958, 1.707, 6.239], [1.26, 6.576, 5.539], [10.224, 6.617, 6.103], [3.196, 7.166, 11.46], [6.982, 1.158, 15.573], [5.589, 2.941, 10.219], [7.995, 5.711, 19.056], [5.891, 5.716, 7.207], [1.317, 1.88, 8.506], [0.708, 3.971, 7.01], [5.909, 0.067, 9.529], [4.514, 9.251, 13.032], [0.189, 0.71, 8.665], [9.818, 6.382, 7.675], [9.474, 6.148, 16.489], [0.458, 9.828, 7.831], [9.933, 0.17, 5.54], [6.321, 1.465, 10.403], [9.016, 1.282, 6.256], [1.181, 7.338, 16.425], [6.062, 6.858, 6.033], [9.786, 0.73, 10.074], [9.345, 1.273, 7.876], [4.539, 5.926, 8.098], [4.445, 7.778, 12.304], [2.402, 7.455, 7.568], [10.044, 8.861, 11.478], [9.585, 5.311, 5.365], [0.216, 7.581, 12.216], [4.187, 3.233, 11.001], [4.741, 8.423, 7.619], [1.481, 10.181, 9.997], [7.152, 9.584, 11.945], [5.104, 2.772, 8.721], [0.539, 9.616, 17.977], [5.697, 9.625, 5.542], [1.774, 3.389, 8.075], [5.761, 10.215, 12.57], [5.662, 4.224, 6.607], [1.82, 3.248, 11.859], [3.788, 7.325, 8.375], [6.826, 9.469, 10.318], [4.569, 4.061, 24.071], [8.069, 9.314, 24.09], [6.319, 1.397, 22.975], [8.069, 0.282, 22.697], [10.46, 0.026, 16.777], [6.074, 4.521, 20.925], [6.32, 8.019, 24.459], [4.57, 2.808, 22.487], [8.073, 8.063, 22.504], [1.938, 1.742, 17.939], [0.914, 4.569, 14.111], [6.317, 5.208, 24.504], [6.316, -0.037, 24.511], [2.804, 6.26, 20.874], [4.406, 2.129, 18.894], [3.368, 0.363, 18.852], [8.128, 0.792, 19.697], [8.863, 1.616, 16.624], [10.323, 1.911, 15.14], [4.569, 0.281, 22.689], [8.125, 4.313, 20.5], [4.727, 5.83, 20.322], [4.568, 9.315, 24.086], [1.068, 0.282, 22.69], [1.069, 4.063, 24.077], [2.987, 8.25, 15.838], [4.571, 8.061, 22.503], [0.944, 5.374, 20.397], [8.067, 4.061, 24.075], [8.24, 3.547, 16.656], [2.819, -0.035, 24.507], [4.591, 8.011, 17.019], [5.271, 9.955, 18.705], [6.238, 0.883, 20.891], [2.82, 6.651, 22.984], [9.815, 2.769, 24.45], [9.716, 1.227, 20.932], [3.909, 0.987, 16.371], [1.724, 0.922, 15.864], [0.691, 2.084, 19.769], [9.822, 8.022, 24.46], [5.546, 9.38, 20.605], [0.702, 5.916, 18.561], [4.982, 3.61, 15.583], [8.07, 5.537, 22.691], [9.818, 1.4, 22.979], [7.447, 7.951, 16.237], [9.82, 6.652, 22.985], [2.821, 5.21, 24.504], [3.498, 9.397, 20.33], [9.807, 6.528, 20.92], [4.479, 5.005, 18.604], [2.426, 1.169, 20.656], [2.82, 2.77, 24.442], [1.064, 2.809, 22.493], [9.82, -0.036, 24.511], [2.819, 1.398, 22.973], [8.068, 2.809, 22.49], [10.1, 3.847, 20.443], [9.819, 5.21, 24.505], [1.07, 5.534, 22.691], [2.306, 2.24, 14.367], [1.069, 8.06, 22.503], [0.5, 2.673, 13.356], [1.069, 9.316, 24.086], [6.32, 6.652, 22.983], [6.318, 2.767, 24.444], [3.239, 3.522, 18.056], [6.073, 7.279, 20.633], [7.434, 2.751, 19.605], [4.57, 5.534, 22.686], [2.819, 8.022, 24.457], [2.811, 6.561, 14.673], [4.595, 9.054, 14.622], [2.813, 0.697, 10.924], [6.116, 9.388, 16.712], [1.634, 9.664, 21.018], [1.828, 7.736, 12.069], [2.013, 9.757, 14.985], [3.195, 10.073, 12.548], [7.863, 2.261, 11.67], [0.619, -0.24, 19.448], [4.326, -0.115, 9.785], [2.394, 4.315, 16.428], [8.223, 7.503, 14.334], [2.96, 4.474, 14.546], [0.649, 6.322, 14.857], [5.204, 1.748, 14.872], [2.028, 3.778, 19.61], [3.205, 5.532, 11.565], [5.551, 2.675, 20.318], [8.344, 0.269, 12.068], [6.47, 4.877, 12.998], [9.666, 1.922, 18.442], [7.547, 5.385, 16.857], [6.88, 2.958, 13.328], [9.504, 3.512, 12.009], [7.843, 0.24, 17.78], [8.243, 7.542, 20.143], [7.568, 9.355, 20.065], [2.174, 9.505, 17.602], [10.102, 8.268, 18.21]]}, "run_times": ["melt and quench of 2 cells with the learned potential PET-MAD, 64 runs (174 atoms): 2,159 to 5,844 s each on 4 vCPUs (AMD EPYC, Intel Xeon).", "r²SCAN relaxation, 128 runs (174 atoms): 508 to 2,954 s each on 16 vCPUs (AMD EPYC, Intel Xeon).", "HSE06 single point, 4 runs (174 atoms): 959 to 1,443 s each on 16 vCPUs (AMD EPYC)."]}